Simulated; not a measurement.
{"formula": "CsTlSeO3", "space_group": "P-3m1", "property": "relaxed structure and formation energy", "method": {"name": "r²SCAN", "program": "our DFT code", "known_error": "On oxides and halides in our tests, it missed measured formation enthalpies by 0.07 eV per atom and volumes by 1% on average. Its competing phases and elements may have used any of our builds. Put on one zero, their energies agreed within 0.13 meV per atom in nine of ten, but about one magnetic run in fifty ended in another state."}, "notes": ["A learned potential took the relaxation's first steps, and DFT finished it. No distortion of lower symmetry was looked for, except any that an order of spins or orbitals brings, so the crystal may be unstable against one.", "The values with spin–orbit coupling rest on a further run, with no atom moved. All the others leave it out. In our tests on six compounds, our DFT code and VASP differed by 0.01 eV per atom on average in the coupling's effect on the formation energy.", "The hull is built from a list of measured and predicted phases of these elements, in the same method. Most of those were relaxed by a learned potential and then loosely by DFT, which in a few left the potential's cell as it was.", "Without spin–orbit coupling, which lowers free atoms of Tl, Pb, Bi and Po, the cohesive energy is too high.", "A label such as Tl1 counts that element's sites, in the structure's order.", "The formation energy is relative to bcc Cs, hcp Tl, trigonal Se and O₂ molecules.", "Our list of phases has no other structure of this formula, so none was compared.", "The gap in r²SCAN is typically 20 to 30% too narrow, by our tests.", "With spin–orbit coupling a gap in r²SCAN is usually too narrow, so it needn't be nearer the real one than the gap without."], "structure": {"cell": {"a": 6.397, "c": 7.539}, "sites": [["Cs", "2d", "1/3", "2/3", 0.1572], ["Tl", "1a", 0, 0, 0], ["Tl", "1b", 0, 0, 0.5], ["Se", "2d", "1/3", "2/3", 0.6685], ["O", "6i", 0.1941, 0.8059, 0.764]], "relaxed_in": "r²SCAN", "before_relaxation": {"source": "a guess, made by putting other elements into another crystal's structure, and relaxing or resizing it with learned potentials", "space_group": "P-3m1", "cell": {"a": 6.384, "c": 7.539}, "sites": [["Cs", "2d", "1/3", "2/3", 0.1598], ["Tl", "1a", 0, 0, 0], ["Tl", "1b", 0, 0, 0.5], ["Se", "2d", "1/3", "2/3", 0.6705], ["O", "6i", 0.1937, 0.8063, 0.7659]]}}, "values": {"formation_energy_eV_per_atom": -1.247, "energy_above_hull_meV_per_atom": 6, "cohesive_energy_eV_per_atom": 3.55, "band_gap_eV": 3.19, "gap_is_direct": false, "least_direct_gap_eV": 3.23, "density_g_per_cm3": 5.77, "volume_Å3_per_atom": 22.27, "magnetic_order": "none", "formation_energy_with_spin_orbit_eV_per_atom": -1.216, "band_gap_with_spin_orbit_eV": 2.92, "least_direct_gap_with_spin_orbit_eV": 2.96, "dimensions_of_bonding": 3, "is_polar": false, "nearest_neighbours_Å": {"Se–O": 1.7, "Tl–O": 2.79, "Cs–O": 3.27}, "neighbours": {"Cs": "9 O (6 at 3.27 and 3 at 3.34 Å) and 5 Se (1 at 3.68, 1 at 3.85 and 3 at 3.92 Å)", "Tl1": "6 O at 2.79 Å [TlO₆ octahedron, angles 84 to 96°]", "Tl2": "6 O at 2.93 Å [TlO₆ octahedron, angles 79 to 101°]", "Se": "3 O at 1.70 Å and 5 Cs (1 at 3.68, 1 at 3.85 and 3 at 3.92 Å)", "O": "1 Se at 1.70 Å, 2 Tl at 2.79 and 2.93 Å and 3 Cs (2 at 3.27 and 1 at 3.34 Å)"}, "shortest_distances_of_other_pairs_Å": {"Tl–Tl": 3.77, "Cs–Tl": 3.88}, "lowest_mixture_of_other_formulas": [{"formula": "Cs2SeO4", "space_group": "Pnma", "share_of_atoms": 0.583, "formation_energy_eV_per_atom": -1.561, "structure_is_from": "the Materials Project"}, {"formula": "Tl2SeO3", "space_group": "P2_1/c", "share_of_atoms": 0.333, "formation_energy_eV_per_atom": -0.916, "structure_is_from": "OQMD"}, {"formula": "Tl2Se", "space_group": "P31m", "share_of_atoms": 0.083, "formation_energy_eV_per_atom": -0.451, "structure_is_by_analogy": true}], "energy_above_that_mixture_meV_per_atom": 6}, "notes_on_the_results": {"notes": ["Through its 6 O, each Tl shares faces with 2 Tl, and corners with 6 Se. Through its 3 O, Se shares corners with 6 Tl. That count leaves out Cs.", "The relaxed crystal is itself among the listed phases, one built by analogy with a form of CsRbSeO₃.", "No moments survive from a start with parallel spins.", "The band gap is indirect, from a point near k = (0, 0, 0.32) to Γ. At their nearest, the two edges' k-points lie 0.27 Å⁻¹ apart. The least direct gap lies at Γ. Here k is in the reciprocal axes of the conventional cell."]}, "run_times": {"relaxation_and_ground_state": ["The learned potential PET-MAD, first guess at the structure, which DFT may not use (12 atoms): 11 s on 4 vCPUs (AMD EPYC).", "Our DFT code, r²SCAN single point, 2 runs (12 atoms): 5 s (3×3×3 k-mesh) and 16 s (36 k-points, spin-polarised) on 4 vCPUs.", "Our DFT code, r²SCAN relaxation (12 atoms, 36 k-points, 6 steps): 9 s on 4 vCPUs (AMD EPYC).", "Our DFT code, r²SCAN relaxation (12 atoms, 144 k-points, 2 steps): 10 s on 16 vCPUs (Intel Xeon).", "Our DFT code, r²SCAN single point with band energies, 3 runs (12 atoms, 36 k-points): from 11 s (bands at 6 k-points) to 26 s (bands at 55 k-points) on 4 vCPUs (Intel Xeon), summing to 52 s.", "Our DFT code, r²SCAN+SOC single point with band energies, 2 runs (12 atoms, 3×3×3 k-mesh): 7 s (with a search for the band edges over many further k-points) and 9 s (bands at 9 k-points) on 16 vCPUs (Intel Xeon).", "Together these used 13 vCPU-minutes."]}}